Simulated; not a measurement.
{"material": "amorphous SiO₂/largely crystalline HfO₂ with an oxide layer of 75% Ga and 25% W", "family": "dipole layers between amorphous silica and largely crystalline hafnia", "design": {"dopant": "W", "codopant": "Ga", "share": 75}, "added_cations_1e14_per_cm2": {"Ga": 5.44, "W": 1.81}, "method": "Learned potentials made this structure. NEP89 quenched the two films, and PET-MAD relaxed them, and then, with every mass set to 25 u, melted the middle of the stack at 5000 K, held it at 3200 K for 4.5 ps, cooled it to 1400 K in 9 ps and then to 100 K, and relaxed it. r²SCAN at 500 eV (PAW, Γ point, dipole correction) then relaxed it for up to 12 steps, towards 0.12 eV/Å. Atoms tagged 0 stayed where the potentials put them, and those tagged 2 moved as one body. The undoped stacks' and crystalline oxides' values were calculated beforehand in the DFT code, with the same PAW files. A threshold shift is the vacuum step of a blank, which is the same stack with a layer of HfO₂, less this stack's.", "check_against_measurements": "This method missed its check: for six elements, differences between mean shifts were 0.32 V off, where 0.25 was allowed and predicting no change gives 0.44. That supports a large change's direction, and not its size. The other quantities are unchecked. No measured shift was compared for Ga. No measured shift was compared for W.", "limits": "There is no silicon channel, gate metal or fixed charge, and the layer was put at the interface by hand. The potentials have no explicit long-range electrostatics. PET-MAD's energies favour large dipoles more than r²SCAN's do, so it probably exaggerates differences between layers. The slab's free faces can set its gap. The melt's height is fixed by an assumed volume for each oxide, which the added thickness mostly repeats.", "note": "This is one small glass. Its step scatters from glass to glass by 0.6 to 1.2 V, depending on the layer, so only the mean of many is a prediction. A state's shares are as the DFT code divides it among the atoms, and another division would give other shares.", "zero_of_the_shifts": "The blank only adds HfO₂ to HfO₂, which should shift nothing, yet its vacuum step lies 0.26 ± 0.05 V from that of the stack with no layer, for an unknown cause. So the zero of these shifts is unsure by about that much, and those from the blank were mostly more negative than the measured ones.", "threshold_shift_of_all_cells_V": {"mean": 0.185, "standard_error": 0.071, "cells": 127, "mean_from_the_stack_with_no_layer": 0.453}, "r2SCAN": {"vacuum_step_hafnia_less_silica_eV": -0.027, "slab_gap_eV": 2.953, "highest_filled_state_shares": {"O": 0.95, "Si": 0.0, "Hf": 0.05, "W": 0.0, "Ga": 0.0}, "lowest_empty_state_shares": {"O": 0.44, "Si": 0.04, "Hf": 0.02, "W": 0.33, "Ga": 0.17}, "threshold_shift_V": -1.675, "largest_force_left_eV_per_angstrom": 0.116, "dopants": {"Ga": {"effective_coordination_number": 4.3, "oxygen_bond_angstrom": 1.895, "share_of_its_oxygens_on_Si": 0.42, "share_of_its_oxygens_on_Hf": 0.54}, "W": {"effective_coordination_number": 4.46, "oxygen_bond_angstrom": 1.829, "share_of_its_oxygens_on_Si": 0.0, "share_of_its_oxygens_on_Hf": 0.6}}, "Si_O_Si_bridges": 43, "oxygens_on_one_Si": 10, "O_O_bonds": 0}, "structure_from_the_learned_potentials": {"cell_angstrom": [10.5, 10.5, 29.0], "elements": "O O O O O Si Si Si Si O Si Si O O O O O O O O Si Si O O Si Si O O O O Si O O Si Si O O Si O O Si Si Si Si O Si O O O O O O Si Si O O O Si O O O O O Si O O O O O Si O O Hf O Hf Hf Hf Hf O O O O O O O O O O O Hf O O O O O O O O O O O O O O Hf Hf Hf O O O O O Hf Hf Hf O O O O O Hf Hf Hf Hf Hf Hf O Hf O Hf Hf O O O O O Hf Hf O O Hf O O O W Ga O O O O Ga O Ga O O O O O W O Ga O O Ga Ga O O", "tags": "01101001111001001110010101100011110000111111101110000111000000000011100122111121112121122122212112121221121221212121121212212222112211112122211211111111111111111111111", "positions_angstrom": [[1.5, 6.109, 8.541], [0.998, 10.328, 11.48], [1.299, 1.364, 18.339], [9.453, 1.032, 5.214], [1.494, 4.677, 14.435], [4.208, 8.184, 6.219], [9.647, 2.476, 6.009], [9.607, 6.111, 11.945], [0.285, 5.747, 14.662], [3.903, 9.821, 10.69], [7.326, 4.516, 9.462], [3.072, 6.487, 8.408], [7.533, 4.379, 7.911], [0.028, 6.575, 13.215], [8.498, 3.562, 5.596], [2.8, 2.696, 7.533], [1.924, 1.376, 9.651], [9.552, 1.861, 14.071], [5.261, 6.124, 12.006], [9.347, 2.106, 7.572], [7.524, 4.675, 6.324], [3.021, 5.06, 14.012], [7.769, 8.031, 7.653], [5.999, 1.84, 14.461], [6.704, 9.218, 7.683], [0.326, 7.124, 8.968], [6.281, 8.367, 11.621], [3.265, 4.152, 5.449], [8.193, 6.123, 5.94], [9.105, 8.671, 5.413], [5.588, 3.28, 13.892], [7.947, 2.432, 11.786], [9.618, 0.583, 9.643], [6.392, 2.369, 11.212], [9.963, 10.041, 5.726], [0.976, 9.902, 5.206], [5.645, 8.907, 6.498], [2.952, 1.328, 8.398], [6.058, 0.837, 10.776], [6.929, 4.275, 14.079], [6.644, 6.792, 11.422], [3.712, 6.348, 11.545], [0.534, 0.97, 10.441], [9.262, 3.228, 11.217], [10.101, 6.528, 10.413], [2.338, 2.895, 5.977], [8.82, 4.066, 9.933], [3.625, 6.475, 9.944], [6.885, 5.998, 9.99], [3.351, 7.867, 7.573], [0.69, 3.065, 5.845], [9.98, 10.101, 7.348], [4.397, 5.188, 6.087], [5.145, 10.417, 9.809], [5.928, 9.206, 9.105], [9.538, 4.44, 12.294], [5.934, 4.643, 5.884], [2.359, 10.478, 5.821], [3.961, 5.355, 7.656], [3.424, 9.337, 5.399], [2.252, 0.192, 7.454], [2.692, 1.472, 5.227], [4.458, 0.77, 8.662], [8.807, 7.499, 6.546], [10.143, 7.243, 7.409], [4.354, 6.725, 5.472], [1.104, 8.445, 9.472], [2.879, 5.265, 12.365], [6.3, 3.351, 9.925], [9.003, 0.622, 8.129], [7.481, 0.161, 7.7], [3.152, 7.867, 12.024], [3.921, 5.005, 23.365], [5.071, 3.254, 23.79], [0.122, 10.168, 18.375], [7.637, 4.9, 16.331], [7.567, 8.676, 16.49], [0.263, 3.161, 18.39], [10.321, 3.264, 23.794], [9.233, 10.234, 19.81], [5.676, 8.76, 15.47], [9.291, 6.77, 19.717], [2.629, 3.262, 23.74], [0.717, 6.723, 15.943], [5.392, 5.006, 21.976], [3.389, 6.433, 14.778], [4.151, 3.939, 14.293], [5.391, 8.507, 21.973], [10.318, 10.263, 23.788], [5.456, 3.419, 18.432], [7.876, 10.262, 23.739], [7.918, 8.511, 21.782], [5.392, 1.509, 21.971], [6.799, 10.265, 20.166], [2.626, 10.259, 23.736], [8.185, 2.853, 15.957], [5.888, 3.702, 16.498], [2.67, 1.514, 21.781], [9.226, 4.991, 17.773], [2.669, 8.513, 21.776], [4.199, 7.277, 20.197], [5.068, 10.258, 23.786], [5.066, 6.756, 23.788], [6.703, 3.325, 20.11], [5.201, 6.743, 18.698], [1.257, 10.264, 22.263], [2.794, 1.222, 19.67], [7.92, 5.01, 21.784], [10.317, 6.76, 23.79], [3.551, 7.401, 17.676], [7.874, 6.764, 23.739], [6.503, 8.371, 18.119], [6.51, 3.258, 22.264], [7.961, 1.44, 19.599], [1.26, 3.264, 22.265], [6.723, 5.268, 18.195], [6.8, 6.773, 20.179], [7.921, 1.513, 21.783], [6.654, 1.708, 18.086], [7.878, 3.261, 23.741], [7.918, 8.588, 19.686], [3.919, 8.507, 23.362], [9.169, 8.511, 23.367], [8.144, 5.052, 19.682], [6.506, 6.758, 22.264], [9.172, 5.01, 23.368], [2.625, 6.763, 23.732], [3.924, 1.508, 23.364], [2.783, 9.137, 15.659], [0.174, 6.629, 18.272], [6.508, 10.259, 22.264], [0.141, 8.513, 21.977], [9.242, 3.248, 19.74], [4.186, 4.958, 19.01], [3.797, 10.09, 19.26], [0.294, 2.707, 16.332], [9.173, 1.513, 23.368], [2.743, 8.466, 19.58], [0.142, 1.516, 21.977], [2.67, 5.008, 21.779], [1.255, 6.762, 22.261], [1.371, 10.085, 20.138], [3.873, 2.381, 18.608], [0.14, 5.012, 21.975], [4.348, 9.898, 15.273], [2.551, 7.322, 16.139], [8.074, 6.597, 12.168], [4.664, 0.73, 16.349], [4.34, 10.218, 13.473], [9.318, 1.411, 17.918], [6.582, 1.725, 16.205], [9.414, 4.93, 14.97], [8.631, 3.476, 14.032], [0.089, 2.36, 11.161], [9.097, 8.598, 17.823], [7.89, 0.214, 15.952], [0.084, 10.414, 16.173], [1.592, 3.283, 20.102], [9.643, 1.405, 15.869], [1.3, 4.939, 18.168], [2.102, 9.049, 10.85], [1.187, 8.41, 18.111], [7.647, 6.834, 15.868], [2.491, 4.967, 19.766], [4.697, 8.998, 12.199], [5.395, 2.982, 12.285], [1.493, 6.634, 20.026]]}, "structure_after_r2SCAN": {"cell_angstrom": [10.5, 10.5, 29.0], "elements": "O O O O O Si Si Si Si O Si Si O O O O O O O O Si Si O O Si Si O O O O Si O O Si Si O O Si O O Si Si Si Si O Si O O O O O O Si Si O O O Si O O O O O Si O O O O O Si O O Hf O Hf Hf Hf Hf O O O O O O O O O O O Hf O O O O O O O O O O O O O O Hf Hf Hf O O O O O Hf Hf Hf O O O O O Hf Hf Hf Hf Hf Hf O Hf O Hf Hf O O O O O Hf Hf O O Hf O O O W Ga O O O O Ga O Ga O O O O O W O Ga O O Ga Ga O O", "tags": "01101001111001001110010101100011110000111111101110000111000000000011100122111121112121122122212112121221121221212121121212212222112211112122211211111111111111111111111", "positions_angstrom": [[1.5, 6.109, 8.541], [0.993, 10.33, 11.477], [1.062, 1.327, 18.392], [9.453, 1.032, 5.214], [1.391, 4.656, 14.408], [4.208, 8.184, 6.219], [9.647, 2.476, 6.009], [9.582, 6.109, 11.945], [0.18, 5.72, 14.664], [3.9, 9.817, 10.688], [7.329, 4.513, 9.467], [3.072, 6.487, 8.408], [7.533, 4.379, 7.911], [-0.028, 6.583, 13.228], [8.498, 3.562, 5.596], [2.8, 2.696, 7.533], [1.908, 1.382, 9.637], [9.38, 1.815, 14.114], [5.234, 6.098, 12.0], [9.347, 2.106, 7.572], [7.524, 4.675, 6.324], [2.916, 5.062, 13.996], [7.769, 8.031, 7.653], [5.858, 1.819, 14.464], [6.704, 9.218, 7.683], [0.325, 7.124, 8.977], [6.239, 8.354, 11.626], [3.265, 4.152, 5.449], [8.193, 6.123, 5.94], [9.105, 8.671, 5.413], [5.483, 3.258, 13.87], [7.926, 2.433, 11.777], [9.615, 0.586, 9.639], [6.379, 2.362, 11.204], [9.963, 10.041, 5.726], [0.976, 9.902, 5.206], [5.645, 8.907, 6.498], [2.952, 1.328, 8.398], [6.072, 0.828, 10.755], [6.82, 4.248, 14.052], [6.615, 6.78, 11.426], [3.687, 6.345, 11.544], [0.528, 0.977, 10.447], [9.251, 3.231, 11.24], [10.083, 6.535, 10.407], [2.338, 2.895, 5.977], [8.818, 4.048, 9.934], [3.624, 6.48, 9.939], [6.872, 5.991, 9.987], [3.351, 7.867, 7.573], [0.69, 3.065, 5.845], [9.98, 10.101, 7.348], [4.397, 5.188, 6.087], [5.139, 10.409, 9.812], [5.921, 9.2, 9.097], [9.518, 4.451, 12.292], [5.934, 4.643, 5.884], [2.359, 10.478, 5.821], [3.961, 5.355, 7.656], [3.424, 9.337, 5.399], [2.252, 0.192, 7.454], [2.692, 1.472, 5.227], [4.458, 0.77, 8.662], [8.807, 7.499, 6.546], [10.143, 7.243, 7.409], [4.354, 6.725, 5.472], [1.11, 8.444, 9.473], [2.81, 5.285, 12.344], [6.299, 3.348, 9.917], [9.003, 0.622, 8.129], [7.481, 0.161, 7.7], [3.14, 7.865, 12.016], [3.645, 4.967, 23.406], [4.795, 3.216, 23.831], [-0.111, 10.131, 18.433], [7.45, 4.893, 16.38], [7.367, 8.642, 16.53], [0.028, 3.127, 18.429], [10.045, 3.226, 23.835], [8.979, 10.207, 19.849], [5.477, 8.793, 15.512], [9.048, 6.728, 19.753], [2.353, 3.224, 23.782], [0.589, 6.693, 15.942], [5.115, 4.967, 22.017], [3.266, 6.427, 14.78], [4.048, 3.936, 14.232], [5.114, 8.469, 22.015], [10.041, 10.225, 23.83], [5.218, 3.387, 18.445], [7.599, 10.223, 23.78], [7.641, 8.473, 21.823], [5.116, 1.47, 22.012], [6.541, 10.228, 20.19], [2.35, 10.22, 23.778], [8.012, 2.855, 15.984], [5.693, 3.676, 16.503], [2.394, 1.476, 21.822], [8.998, 4.969, 17.804], [2.392, 8.474, 21.818], [3.954, 7.239, 20.227], [4.792, 10.219, 23.827], [4.79, 6.717, 23.83], [6.433, 3.291, 20.138], [4.962, 6.706, 18.739], [0.98, 10.226, 22.304], [2.55, 1.183, 19.726], [7.643, 4.972, 21.825], [10.041, 6.722, 23.831], [3.354, 7.392, 17.682], [7.598, 6.726, 23.781], [6.292, 8.316, 18.139], [6.234, 3.22, 22.305], [7.706, 1.401, 19.639], [0.983, 3.226, 22.307], [6.494, 5.239, 18.217], [6.546, 6.736, 20.216], [7.645, 1.475, 21.824], [6.432, 1.685, 18.099], [7.602, 3.223, 23.782], [7.664, 8.554, 19.73], [3.643, 8.468, 23.403], [8.893, 8.472, 23.408], [7.893, 5.022, 19.731], [6.229, 6.719, 22.306], [8.896, 4.972, 23.409], [2.349, 6.724, 23.774], [3.648, 1.469, 23.406], [2.607, 9.122, 15.615], [-0.054, 6.597, 18.322], [6.231, 10.221, 22.305], [-0.136, 8.474, 22.018], [8.986, 3.216, 19.762], [3.94, 4.922, 19.031], [3.548, 10.055, 19.315], [0.094, 2.658, 16.375], [8.897, 1.475, 23.41], [2.503, 8.434, 19.632], [-0.134, 1.478, 22.019], [2.394, 4.969, 21.82], [0.978, 6.723, 22.302], [1.114, 10.044, 20.178], [3.656, 2.342, 18.696], [-0.136, 4.973, 22.016], [4.158, 9.928, 15.259], [2.39, 7.316, 16.137], [8.047, 6.594, 12.158], [4.419, 0.773, 16.328], [4.222, 10.224, 13.446], [9.089, 1.364, 17.943], [6.403, 1.733, 16.222], [9.296, 4.93, 14.98], [8.511, 3.451, 14.123], [0.073, 2.353, 11.18], [8.876, 8.565, 17.866], [7.691, 0.192, 15.987], [-0.104, 10.37, 16.211], [1.339, 3.252, 20.138], [9.446, 1.346, 15.919], [1.061, 4.906, 18.206], [2.098, 9.053, 10.861], [0.961, 8.375, 18.142], [7.447, 6.814, 15.871], [2.251, 4.933, 19.812], [4.671, 8.998, 12.221], [5.343, 2.938, 12.257], [1.248, 6.599, 20.061]]}, "run_times": ["melt and quench of 2 cells with the learned potential PET-MAD, 64 runs (167 atoms): 2,090 to 6,713 s each on 4 vCPUs (AMD EPYC, Intel Xeon).", "r²SCAN relaxation, 127 runs (167 atoms): 114 to 1,337 s each on 16 vCPUs (AMD EPYC, Intel Xeon).", "HSE06 single point, 4 runs (167 atoms): 432 to 1,443 s each on 16 vCPUs (AMD EPYC, Intel Xeon)."]}